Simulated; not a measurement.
{"series": "dissociative adsorption, as the reaction changes (crystal: Si₀.₇₅Ge₀.₂₅; face: (001)-2×1; cover of the other sites: H; at the two atoms of one dimer (bare Si and bare Si))", "what_changes": "the reaction", "about": "These values are gathered from the members' own records, and the series may have further members that aren't given here. A pair of members is compared in the methods that have both. The methods disagree on it if two put it in opposite orders, each by more than any stated margin, and it's otherwise too close to tell if one is within that margin. Signs are counted likewise. A percentage is null where the mean size is within the margin. Agreement between methods doesn't show that they're right.", "quantities": [{"quantity": "the barrier from the lowest earlier minimum on the surface to the saddle, in eV"}, {"quantity": "the largest rise on the whole way from the reactants to the products, any desorption included, in eV"}, {"quantity": "the saddle's energy from the gas, in eV"}, {"quantity": "the adsorption energy, in eV", "methods_and_checks": ["Plane-wave PAW DFT on slabs in the DFT code, with no zero-point terms. A learned potential proposed the structures, r²SCAN+rVV10 converged them, and any other method is a single point on those. This sort of step missed our check against measurements. Against 3 measured activation energies of hydrides' and HCl's sticking on Si(001) and Ge(001), with zero-point terms added and the lowest of our mechanisms for each, r²SCAN+rVV10 was off by 0.33 eV on average (98% of their mean size), and too low in each. On the same structures the error was 0.26 eV (77%) in HSE06-D3(BJ), 0.21 eV (62%) in rev-vdW-DF2, 0.19 eV (57%) in RPBE. An apparent activation energy of sticking is only a rough measure of the saddle's energy from the gas. RPBE has no dispersion term, so can put a state that dispersion binds, as it does a large adsorbed molecule, far too high. The methods' agreement is therefore also counted without it. A value “on a cluster” is a hybrid's on the slab, corrected to the named method on a cluster that is cut from it, and so isn't independent of that hybrid's."], "members": [{"member": "B₂H₆(g) → BH₃* + BH₃(g)", "r²SCAN+rVV10": -0.27, "CCSD(T) on a cluster": -0.18, "HSE06-D3(BJ)": -0.35, "rev-vdW-DF2": -0.27, "RPBE": 0.1, "ωB97M-V on a cluster": -0.31}, {"member": "Ge₂H₆(g) → GeH₃* + GeH₃*", "note": "Its own record lists a doubt.", "r²SCAN+rVV10": -0.51, "HSE06-D3(BJ)": -0.71, "rev-vdW-DF2": -0.51, "RPBE": 0.23, "ωB97M-V on a cluster": -0.63}, {"member": "SiHCl₃(g) → SiHCl₂* + Cl*", "r²SCAN+rVV10": -0.4, "HSE06-D3(BJ)": -0.59, "rev-vdW-DF2": -0.41, "RPBE": 0.28, "ωB97M-V on a cluster": -0.54}, {"member": "SiH₂Cl₂(g) → SiH₂Cl* + Cl*", "r²SCAN+rVV10": -0.37, "HSE06-D3(BJ)": -0.52, "rev-vdW-DF2": -0.38, "RPBE": 0.11, "ωB97M-V on a cluster": -0.52}, {"member": "Si₂H₆(g) → SiH₃* + SiH₃*", "r²SCAN+rVV10": -0.44, "CCSD(T) on a cluster": -0.43, "HSE06-D3(BJ)": -0.63, "rev-vdW-DF2": -0.41, "RPBE": 0.15, "ωB97M-V on a cluster": -0.56}], "agreement": {"margin": 0.03, "all methods but CCSD(T) on a cluster and RPBE and ωB97M-V on a cluster": {"on_each_member's_sign": {"agree": 5, "disagree": 0}, "on_each_pair's_order": {"agree": 7, "disagree": 0, "too_close_to_tell": 3}}, "all methods": {"on_each_member's_sign": {"agree": 0, "disagree": 5}, "on_each_pair's_order": {"agree": 1, "disagree": 7, "too_close_to_tell": 2}}, "HSE06-D3(BJ) against r²SCAN+rVV10": {"on_each_member's_sign": {"agree": 5, "disagree": 0}, "on_each_pair's_order": {"agree": 9, "disagree": 0, "too_close_to_tell": 1}, "mean_difference": -0.162, "mean_absolute_difference_as_percent_of_the_mean_size": 40.7, "mean_absolute_difference_in_changes_between_members_as_percent_of_their_mean_size": 50.9}, "rev-vdW-DF2 against r²SCAN+rVV10": {"on_each_member's_sign": {"agree": 5, "disagree": 0}, "on_each_pair's_order": {"agree": 7, "disagree": 0, "too_close_to_tell": 3}, "mean_difference": 0.002, "mean_absolute_difference_as_percent_of_the_mean_size": 2.5, "mean_absolute_difference_in_changes_between_members_as_percent_of_their_mean_size": 16.4}, "RPBE against r²SCAN+rVV10": {"on_each_member's_sign": {"agree": 0, "disagree": 5}, "on_each_pair's_order": {"agree": 2, "disagree": 6, "too_close_to_tell": 2}, "mean_difference": 0.572, "mean_absolute_difference_as_percent_of_the_mean_size": 143.7, "mean_absolute_difference_in_changes_between_members_as_percent_of_their_mean_size": 170.9}, "ωB97M-V on a cluster against r²SCAN+rVV10": {"on_each_member's_sign": {"agree": 5, "disagree": 0}, "on_each_pair's_order": {"agree": 8, "disagree": 0, "too_close_to_tell": 2}, "mean_difference": -0.114, "mean_absolute_difference_as_percent_of_the_mean_size": 28.6, "mean_absolute_difference_in_changes_between_members_as_percent_of_their_mean_size": 43.6}, "CCSD(T) on a cluster against r²SCAN+rVV10": {"on_each_member's_sign": {"agree": 2, "disagree": 0}, "on_each_pair's_order": {"agree": 1, "disagree": 0}, "mean_difference": 0.05, "mean_absolute_difference_as_percent_of_the_mean_size": 14.1, "mean_absolute_difference_in_changes_between_members_as_percent_of_their_mean_size": 47.1}}}, {"quantity": "the reaction energy, in eV", "methods_and_checks": ["Plane-wave PAW DFT on slabs in the DFT code, with no zero-point terms. A learned potential proposed the structures, r²SCAN+rVV10 converged them, and any other method is a single point on those. This sort of step missed our check against measurements. Against 3 measured activation energies of hydrides' and HCl's sticking on Si(001) and Ge(001), with zero-point terms added and the lowest of our mechanisms for each, r²SCAN+rVV10 was off by 0.33 eV on average (98% of their mean size), and too low in each. On the same structures the error was 0.26 eV (77%) in HSE06-D3(BJ), 0.21 eV (62%) in rev-vdW-DF2, 0.19 eV (57%) in RPBE. An apparent activation energy of sticking is only a rough measure of the saddle's energy from the gas. RPBE has no dispersion term, so can put a state that dispersion binds, as it does a large adsorbed molecule, far too high. The methods' agreement is therefore also counted without it. A value “on a cluster” is a hybrid's on the slab, corrected to the named method on a cluster that is cut from it, and so isn't independent of that hybrid's."], "members": [{"member": "B₂H₆(g) → BH₃* + BH₃(g)", "r²SCAN+rVV10": -0.14, "CCSD(T) on a cluster": -0.13, "HSE06-D3(BJ)": -0.09, "rev-vdW-DF2": 0.0, "RPBE": 0.19, "ωB97M-V on a cluster": -0.21}, {"member": "Ge₂H₆(g) → GeH₃* + GeH₃*", "note": "Its own record lists a doubt.", "r²SCAN+rVV10": -2.67, "HSE06-D3(BJ)": -2.87, "rev-vdW-DF2": -2.45, "RPBE": -1.86}, {"member": "SiHCl₃(g) → SiHCl₂* + Cl*", "r²SCAN+rVV10": -2.44, "HSE06-D3(BJ)": -2.66, "rev-vdW-DF2": -2.28, "RPBE": -1.51, "ωB97M-V on a cluster": -2.58}, {"member": "SiH₂Cl₂(g) → SiH₂Cl* + Cl*", "r²SCAN+rVV10": -2.39, "HSE06-D3(BJ)": -2.57, "rev-vdW-DF2": -2.21, "RPBE": -1.65, "ωB97M-V on a cluster": -2.49}, {"member": "Si₂H₆(g) → SiH₃* + SiH₃*", "r²SCAN+rVV10": -2.67, "CCSD(T) on a cluster": -2.74, "HSE06-D3(BJ)": -2.87, "rev-vdW-DF2": -2.48, "RPBE": -1.89, "ωB97M-V on a cluster": -2.79}], "agreement": {"margin": 0.03, "all methods but CCSD(T) on a cluster and RPBE and ωB97M-V on a cluster": {"on_each_member's_sign": {"agree": 4, "disagree": 0, "too_close_to_tell": 1}, "on_each_pair's_order": {"agree": 9, "disagree": 0, "too_close_to_tell": 1}}, "all methods": {"on_each_member's_sign": {"agree": 4, "disagree": 1}, "on_each_pair's_order": {"agree": 8, "disagree": 1, "too_close_to_tell": 1}}, "HSE06-D3(BJ) against r²SCAN+rVV10": {"on_each_member's_sign": {"agree": 5, "disagree": 0}, "on_each_pair's_order": {"agree": 9, "disagree": 0, "too_close_to_tell": 1}, "mean_difference": -0.15, "mean_absolute_difference_as_percent_of_the_mean_size": 8.2, "mean_absolute_difference_in_changes_between_members_as_percent_of_their_mean_size": 10.5}, "rev-vdW-DF2 against r²SCAN+rVV10": {"on_each_member's_sign": {"agree": 4, "disagree": 0, "too_close_to_tell": 1}, "on_each_pair's_order": {"agree": 9, "disagree": 0, "too_close_to_tell": 1}, "mean_difference": 0.178, "mean_absolute_difference_as_percent_of_the_mean_size": 8.6, "mean_absolute_difference_in_changes_between_members_as_percent_of_their_mean_size": 3.6}, "RPBE against r²SCAN+rVV10": {"on_each_member's_sign": {"agree": 4, "disagree": 1}, "on_each_pair's_order": {"agree": 8, "disagree": 1, "too_close_to_tell": 1}, "mean_difference": 0.718, "mean_absolute_difference_as_percent_of_the_mean_size": 34.8, "mean_absolute_difference_in_changes_between_members_as_percent_of_their_mean_size": 23.8}, "ωB97M-V on a cluster against r²SCAN+rVV10": {"on_each_member's_sign": {"agree": 4, "disagree": 0}, "on_each_pair's_order": {"agree": 6, "disagree": 0}, "mean_difference": -0.108, "mean_absolute_difference_as_percent_of_the_mean_size": 5.6, "mean_absolute_difference_in_changes_between_members_as_percent_of_their_mean_size": 3.0}, "CCSD(T) on a cluster against r²SCAN+rVV10": {"on_each_member's_sign": {"agree": 2, "disagree": 0}, "on_each_pair's_order": {"agree": 1, "disagree": 0}, "mean_difference": -0.03, "mean_absolute_difference_as_percent_of_the_mean_size": 2.8, "mean_absolute_difference_in_changes_between_members_as_percent_of_their_mean_size": 3.2}}}]}